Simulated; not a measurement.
{"formula": "LaNiGe2", "space_group": "Cmmm", "property": "plasma frequency and Fermi velocity", "method": {"name": "r²SCAN", "program": "The DFT code and BoltzTraP2 26.3.1", "known_error": "In our tests on 28 metals, its plasma frequencies missed the measured ones by 13% in the median and were mostly too high, most of all in the magnets Fe and FeSn, at 1.7 and 2.6 times the measured."}, "notes": ["BoltzTraP2 interpolated the bands from 654 irreducible k-points. The sums over the Fermi surface are at 300 K, without spin–orbit coupling. The plasma frequency is Drude's, unscreened. All electrons are taken to have one mean free path λ, which isn't calculated. Correlations that make electrons heavier are left out."], "values": {"plasma_frequency_eV": 3.83, "rms_fermi_velocity_1e5_m_per_s": 4.87, "resistivity_times_mean_free_path_1e-16_ohm_m2": 17.3, "lowest_plasma_frequency_eV": 2.17, "highest_plasma_frequency_eV": 4.77, "resistivity_times_mean_free_path_along_best_axis_1e-16_ohm_m2": 11.4, "resistivity_times_mean_free_path_along_worst_axis_1e-16_ohm_m2": 49.3}, "structure": {"cell": {"a": 4.209, "b": 17.087, "c": 4.327}, "sites": [["La", "4i", 0, 0.3556, 0], ["Ni", "4j", 0, 0.0715, 0.5], ["Ge", "2a", 0, 0, 0], ["Ge", "2c", 0.5, 0, 0.5], ["Ge", "4j", 0, 0.2083, 0.5]], "relaxed_in": "r²SCAN", "starting_structure": "a calculated one from the Alexandria database"}, "ground_state": {"method": "r²SCAN", "program": "dft", "energy_above_hull_meV_per_atom": 63, "magnetic_order": "none"}, "notes_on_the_results": {"notes": ["The plasma frequency is 4.77 eV along a, 4.06 along c and 2.17 along b, with a root mean square of 3.83. On their own k-mesh, these sums have 0.46 states per eV and atom at the Fermi level.", "The resistivity times λ is 11.4 × 10⁻¹⁶ Ω m² along a, 15.2 along c and 49.3 along b, with a harmonic mean of 17.3.", "The remaining notes are on the crystal's structure and ground state.", "The crystal lies 63 meV per atom above another structure of this formula, one from the Materials Project in space group Cmcm."]}, "run_times": {"this_property": ["r²SCAN single point with band energies (8 atoms, 320 k-points, bands at 108 k-points): 34 s on 4 vCPUs (Intel Xeon).", "r²SCAN single point with band energies, 4 runs (8 atoms, 320 k-points): from 15 s (bands at 239 k-points) to 21 s (bands at 654 k-points) on 16 vCPUs (Intel Xeon), summing to 72 s.", "BoltzTraP2, band interpolation and Boltzmann transport, 3 runs (8 atoms, 5 bands): from 4 s (108 irreducible k-points) to 6 s (654 irreducible k-points) on 4 vCPUs (AMD EPYC), summing to 14 s.", "Together these used 22 vCPU-minutes."]}}